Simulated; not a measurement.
{"subject": "A step of wet etching: the Si–Ge bond of SiH₂(OH)–GeH₃, attacked in water by water, helped by NH₃, with 3 further water molecules", "context": "The cluster is a free molecule that stands for one site of SiGe, with no lattice to hold it. The etchant is met in ammonia and the SC-1 clean. Clusters and etchants are crossed systematically, so this needn't be a workable etch, and one step's rate isn't a film's etch rate.", "cluster_smiles": "O[SiH2:1][GeH3:2]", "etchant_smiles": "[OH2:3].N", "numbered_atoms": "1 is the centre, 2 leaves it, and 3 or an atom like it attacks. Protons on N, O, S and halogens are free to move, so the names are of the starting forms.", "total_charge": 0, "method": {"search": "A learned potential (OrbMol-v2), with a correction for the solvent that we fitted to DFT, searched at random for the complexes, intermediates and saddles, with protons passing directly or by way of the other molecules. It kept only paths on which the named etchant breaks the named bond, though a water may bind the centre too, and which leave the cluster's other bonds whole. So an attack by another of the molecules, on another bond or on a capping group may be faster. Most of that search ran on a quicker network that we taught to copy the potential, which then refined the lowest. All structures are closed shells, so no path by way of radicals, or of the solid's own electrons and holes, was searched.", "structures_and_vibrations": "B3LYP-D4 in PySCF, in a C-PCM continuum of water with SMD's radii (but at least 2 Å for metals), then converged the lowest candidates, followed each saddle downhill to both its ends by relaxations in short steps, and gave the vibrations, by differences of its forces. Its basis is def2-SVP on H to F, and def2-TZVP on heavier atoms without the main groups' f functions, with diffuse functions on N, chalcogens and halogens. Every structure, vibration and energy here is from DFT or beyond. ", "energies": "Final energies are single points by PySCF, in the def2-TZVPD basis with density fitting, in SMD's continuum of water at 25 °C, with SMD18's radii for Br and I and at least 2 Å for each metal. Elements past Kr have def2's scalar-relativistic core potentials, and there is no other relativity, no spin–orbit coupling and no counterpoise correction. The second continuum is C-PCM, with 1.2 times the van der Waals radii (1.32 Å for H, and at least 2.4 Å for metals) and no surface tensions. The values in a vacuum are on the same structures. There most ions with two or more negative charges don't bind their last electrons, which only the basis holds in. CCSD(T) is a composite estimate of its basis limit in a vacuum, with ωB97M-V's solvation energy added: Hartree–Fock in quadruple zeta, MP2's correlation extrapolated from triple and quadruple zeta (both by PySCF), and Psi4's DLPNO-CCSD(T) less its local MP2 in triple zeta, with its normal cut-offs, but for a tight one on pairs and looser ones on triples. The bases are jun-cc-pV(n+d)Z for H, B to F and Al to Cl, cc-pwCVnZ for the d block, and aug-cc-pwCVnZ less its highest diffuse shell for the heavier p block, with core potentials from Cu on. The d block's outer cores and the heavier p block's d shells are correlated, and other cores are frozen. On 14 small reactions of ours, the local approximation was 0.014 eV (0.6% of their mean size) from canonical CCSD(T) on average, and at most 0.04 eV (3%), and bound every complex a little too weakly.", "charges_and_bond_orders": "Charges, Wiberg's bond orders (both in intrinsic atomic orbitals) and frontier levels are ωB97M-V's in SMD. Atoms are numbered by their lines in that point's own structure, and angles are in degrees.", "free_energies": "A free energy adds to each method's energy the zero-point and thermal terms of a rigid rotor and harmonic oscillator, with Grimme's free-rotor entropy for soft modes, at 1 mol/L. Each state is the lowest arrangement that was found for it, with no symmetry number or entropy of conformers, so values are for one bond. Changes of conformer and of hydrogen bonds, the moves of protons away from an intermediate's centre or within the reactants' and products' complexes, and a metal's uptake of water are all taken to be fast.", "barriers_and_rates": "The barrier is the largest rise in free energy along the path, from the separate reactants, their complex, or any intermediate that is reached before that rise's top. B3LYP-D4, with estimated thermal terms, judges which minima off the path are so reached. But where such a minimum seemed deep enough to raise the barrier, and its way in lay within about 30 kJ/mol of that top, ωB97M-V at 25 °C settles it for all methods. Every method's barrier is along the path that is lowest by ωB97M-V, which needn't be its own lowest. Rates are Eyring's, with no tunnelling or recrossing. The continuum is that of pure water at 25 °C at every temperature, which is a rough stand-in for a hot or concentrated bath, and its own entropy is counted in the energy. Bringing molecules together costs a gas's entropy here, so a barrier from the separate reactants probably grows too fast with temperature, by roughly 15 kJ/mol in 100 K, and these rates give no reliable activation energy."}, "known_errors": "These calculations missed their check against measurements, in every method. On 31 measured rates of molecules in water, ωB97M-V's barriers are 13 kJ/mol (17%) off on average, which is over a hundredfold in rate. It orders 49 of 53 clearly different pairs of molecules' rates rightly, but its differences are about as far off as the measured ones are large. Against 19 etch rates of Si, Ge and their compounds, each taken as one site's barrier, it's 27 kJ/mol (30%) off, and orders only 16 of 21 clear pairs rightly, so it doesn't predict selectivities. Its 22 activation energies are 30 kJ/mol (51%) too low on average. No molecule tested an oxidation, fluoride's attack on Si, or any bond of Si or Ge but Si–O, and nothing tested HfO₂, ZrO₂, a low-k film or any III–V compound but AlN. For bonds of Ge, ωB97M-V rightly makes SiGe slower than Si in TMAH, but with a barrier 40 kJ/mol (46%) too high. That of Ge in H₂O₂ is 57 (83%) too high, which wrongly makes it slower than Si there, though it really etches far faster. Water's own path also runs in such a bath, so a barrier above water's doesn't mean that this etchant slows the step. In our own tests, three new searches in place of the one, with an earlier and less thorough way of following them up, moved 102 barriers by 4 kJ/mol (6%) on average, 13 of them by over 10, and by at most 26. Converging and vibrating the structures again in a triple-zeta basis on every atom moved 21 smaller cases' barriers by 1.2 kJ/mol (1.4%) on average, and by at most 4. The forces leave out the grid's response. Adding it, on a finer grid, moved 34 structures' free energies by 0.3 kJ/mol on average (0.4% of a typical barrier), and by at most 3.", "separate_reactants": {"about": "The zero of every level is the cluster alone at 1 mol/L, and the etchant together with its waters at 1 mol/L, each in the continuum.", "cluster": {"centre": "Si2", "centre's_charge": 0.92, "centre's_neighbours": [{"atoms": "Si2–Ge3", "group": "GeH₃, which leaves", "length_ang": 2.392, "bond_order": 0.96, "charge": 0.18}, {"atoms": "Si2–O1", "group": "OH", "length_ang": 1.669, "bond_order": 0.75, "charge": -0.91, "hydrogen_bonds_accepted": 0, "angle_from_the_leaving_atom": 112}, {"atoms": "Si2–H5", "group": "H", "length_ang": 1.482, "bond_order": 0.93, "charge": -0.16, "angle_from_the_leaving_atom": 111}, {"atoms": "Si2–H6", "group": "H", "length_ang": 1.488, "bond_order": 0.9, "charge": -0.18, "angle_from_the_leaving_atom": 110}], "highest_filled_eV": -9.682, "lowest_empty_eV": 0.951}, "etchant_with_its_waters": {"molecules": "NH₃ + 4 H₂O", "highest_filled_eV": -10.638, "imaginary_modes_counted_as_real_per_cm": ["34i"]}}, "mechanism": "associative: the centre takes a new group, and the bond breaks afterwards", "lowest_path_found": [{"point": "the reactants' complex", "molecules": "GeSiH₅O⁻ + NH₄⁺ + 4 H₂O", "free_energy_at_25_C_kJ_per_mol": {"ωB97M-V": 20.9, "PBE0-D3(BJ)": 9.7, "r²SCAN-D4": 6.1, "LC-ωPBE-D3(BJ)": 17.4, "ωB97M-V in C-PCM": 20.7}, "energy_without_thermal_terms_by_ωB97M-V_kJ_per_mol": -40.9, "centre": "Si2", "centre's_charge": 0.92, "centre's_neighbours": [{"atoms": "Si2–Ge3", "group": "GeH₃, which leaves", "length_ang": 2.403, "bond_order": 0.93, "charge": 0.13}, {"atoms": "Si2–O1", "group": "O", "length_ang": 1.616, "bond_order": 0.89, "charge": -1.03, "hydrogen_bonds_accepted": 3, "angle_from_the_leaving_atom": 111}, {"atoms": "Si2–H10", "group": "H", "length_ang": 1.497, "bond_order": 0.88, "charge": -0.2, "angle_from_the_leaving_atom": 107}, {"atoms": "Si2–H11", "group": "H", "length_ang": 1.497, "bond_order": 0.88, "charge": -0.2, "angle_from_the_leaving_atom": 107}]}, {"point": "saddle 1", "what": "Between the two ends of its descents, Si2–O8 forms and H19 moves from O8 to N5.", "unstable_mode_per_cm": "812i", "that_mode_mostly_changes": ["N5–H19", "O8–H19"], "free_energy_at_25_C_kJ_per_mol": {"ωB97M-V": 49.0, "PBE0-D3(BJ)": 42.6, "r²SCAN-D4": 41.0, "LC-ωPBE-D3(BJ)": 45.2, "ωB97M-V in C-PCM": 52.5}, "energy_without_thermal_terms_by_ωB97M-V_kJ_per_mol": -6.7, "centre": "Si2", "centre's_charge": 0.91, "centre's_neighbours": [{"atoms": "Si2–Ge3", "group": "GeH₃, which leaves", "length_ang": 2.402, "bond_order": 0.93, "charge": 0.13}, {"atoms": "Si2–O1", "group": "OH", "length_ang": 1.779, "bond_order": 0.54, "charge": -0.91, "hydrogen_bonds_accepted": 1, "angle_from_the_leaving_atom": 98}, {"atoms": "Si2–O8", "group": "OH₂", "length_ang": 2.03, "bond_order": 0.35, "charge": -0.8, "hydrogen_bonds_accepted": 0, "angle_from_the_leaving_atom": 87}, {"atoms": "Si2–H10", "group": "H", "length_ang": 1.486, "bond_order": 0.9, "charge": -0.19, "angle_from_the_leaving_atom": 116}, {"atoms": "Si2–H11", "group": "H", "length_ang": 1.481, "bond_order": 0.9, "charge": -0.19, "angle_from_the_leaving_atom": 119}], "other_changing_bonds": [{"atoms": "N5–H19", "length_ang": 1.32, "bond_order": 0.41}, {"atoms": "O8–H19", "length_ang": 1.189, "bond_order": 0.45}], "other_imaginary_modes_counted_as_real_per_cm": ["19i"]}, {"point": "intermediate 1", "what": "an adduct", "molecules": "GeSiH₇O₂⁻ + NH₄⁺ + 3 H₂O", "free_energy_at_25_C_kJ_per_mol": {"ωB97M-V": 40.5, "PBE0-D3(BJ)": 38.9, "r²SCAN-D4": 35.8, "LC-ωPBE-D3(BJ)": 37.9, "ωB97M-V in C-PCM": 41.0}, "energy_without_thermal_terms_by_ωB97M-V_kJ_per_mol": -21.6, "centre": "Si2", "centre's_charge": 0.93, "centre's_neighbours": [{"atoms": "Si2–Ge3", "group": "GeH₃, which leaves", "length_ang": 2.416, "bond_order": 0.91, "charge": 0.1}, {"atoms": "Si2–O1", "group": "OH", "length_ang": 1.858, "bond_order": 0.47, "charge": -0.86, "hydrogen_bonds_accepted": 2, "angle_from_the_leaving_atom": 93}, {"atoms": "Si2–O8", "group": "OH", "length_ang": 1.839, "bond_order": 0.49, "charge": -0.92, "hydrogen_bonds_accepted": 1, "angle_from_the_leaving_atom": 91}, {"atoms": "Si2–H10", "group": "H", "length_ang": 1.493, "bond_order": 0.89, "charge": -0.2, "angle_from_the_leaving_atom": 116}, {"atoms": "Si2–H11", "group": "H", "length_ang": 1.488, "bond_order": 0.89, "charge": -0.2, "angle_from_the_leaving_atom": 122}]}, {"point": "saddle 2", "what": "Between the two ends of its descents, Si2–Ge3 breaks.", "unstable_mode_per_cm": "77i", "that_mode_mostly_changes": ["Si2–Ge3"], "free_energy_at_25_C_kJ_per_mol": {"ωB97M-V": 42.8, "PBE0-D3(BJ)": 44.1, "r²SCAN-D4": 38.6, "LC-ωPBE-D3(BJ)": 59.1, "ωB97M-V in C-PCM": 43.0}, "energy_without_thermal_terms_by_ωB97M-V_kJ_per_mol": -22.9, "centre": "Si2", "centre's_charge": 1.23, "centre's_neighbours": [{"atoms": "Si2–Ge3", "group": "GeH₃, which leaves", "length_ang": 2.946, "bond_order": 0.39, "charge": -0.24}, {"atoms": "Si2–O1", "group": "OH", "length_ang": 1.675, "bond_order": 0.7, "charge": -0.9, "hydrogen_bonds_accepted": 1, "angle_from_the_leaving_atom": 84}, {"atoms": "Si2–O4", "group": "OH", "length_ang": 1.731, "bond_order": 0.61, "charge": -0.9, "hydrogen_bonds_accepted": 1, "angle_from_the_leaving_atom": 173}, {"atoms": "Si2–H10", "group": "H", "length_ang": 1.476, "bond_order": 0.86, "charge": -0.21, "angle_from_the_leaving_atom": 78}, {"atoms": "Si2–H11", "group": "H", "length_ang": 1.476, "bond_order": 0.87, "charge": -0.2, "angle_from_the_leaving_atom": 82}]}, {"point": "intermediate 2", "what": "an intermediate with the bond broken and a new group on the centre", "molecules": "SiH₄O₂ + GeH₃⁻ + NH₄⁺ + 3 H₂O", "free_energy_at_25_C_kJ_per_mol": {"ωB97M-V": 4.4, "PBE0-D3(BJ)": 6.0, "r²SCAN-D4": -1.4, "LC-ωPBE-D3(BJ)": 23.6, "ωB97M-V in C-PCM": 6.6}, "energy_without_thermal_terms_by_ωB97M-V_kJ_per_mol": -62.8, "centre": "Si2", "centre's_charge": 1.36, "centre's_neighbours": [{"atoms": "Si2–Ge3", "group": "GeH₃, which leaves", "length_ang": 4.207, "bond_order": 0, "charge": -0.37}, {"atoms": "Si2–O1", "group": "OH", "length_ang": 1.651, "bond_order": 0.76, "charge": -0.91, "hydrogen_bonds_accepted": 1, "angle_from_the_leaving_atom": 93}, {"atoms": "Si2–O4", "group": "OH", "length_ang": 1.653, "bond_order": 0.76, "charge": -0.9, "hydrogen_bonds_accepted": 1, "angle_from_the_leaving_atom": 47}, {"atoms": "Si2–H10", "group": "H", "length_ang": 1.478, "bond_order": 0.89, "charge": -0.19, "angle_from_the_leaving_atom": 77}, {"atoms": "Si2–H11", "group": "H", "length_ang": 1.479, "bond_order": 0.89, "charge": -0.2, "angle_from_the_leaving_atom": 150}]}, {"point": "saddle 3", "what": "Between the two ends of its descents, H15 moves from O4 to Ge3.", "unstable_mode_per_cm": "1387i", "that_mode_mostly_changes": ["O4–H15", "Ge3–H15"], "free_energy_at_25_C_kJ_per_mol": {"ωB97M-V": 21.6, "PBE0-D3(BJ)": 17.0, "r²SCAN-D4": 2.8, "LC-ωPBE-D3(BJ)": 31.6, "ωB97M-V in C-PCM": 20.7}, "energy_without_thermal_terms_by_ωB97M-V_kJ_per_mol": -32.0, "centre": "Si2", "centre's_charge": 1.34, "centre's_neighbours": [{"atoms": "Si2–Ge3", "group": "GeH₄, which leaves", "length_ang": 4.089, "bond_order": 0, "charge": -0.09}, {"atoms": "Si2–O1", "group": "OH", "length_ang": 1.669, "bond_order": 0.71, "charge": -0.91, "hydrogen_bonds_accepted": 1, "angle_from_the_leaving_atom": 103}, {"atoms": "Si2–O4", "group": "O", "length_ang": 1.622, "bond_order": 0.86, "charge": -1.0, "hydrogen_bonds_accepted": 2, "angle_from_the_leaving_atom": 43}, {"atoms": "Si2–H10", "group": "H", "length_ang": 1.485, "bond_order": 0.87, "charge": -0.21, "angle_from_the_leaving_atom": 75}, {"atoms": "Si2–H11", "group": "H", "length_ang": 1.488, "bond_order": 0.87, "charge": -0.22, "angle_from_the_leaving_atom": 146}], "other_changing_bonds": [{"atoms": "Ge3–H15", "length_ang": 1.817, "bond_order": 0.58}, {"atoms": "O4–H15", "length_ang": 1.283, "bond_order": 0.35}]}, {"point": "the products' complex", "molecules": "SiH₃O₂⁻ + GeH₄ + NH₄⁺ + 3 H₂O", "free_energy_at_25_C_kJ_per_mol": {"ωB97M-V": -61.2, "PBE0-D3(BJ)": -52.3, "r²SCAN-D4": -67.5, "LC-ωPBE-D3(BJ)": -57.0, "ωB97M-V in C-PCM": -56.2}, "energy_without_thermal_terms_by_ωB97M-V_kJ_per_mol": -119.2, "centre": "Si2", "centre's_charge": 1.35, "centre's_neighbours": [{"atoms": "Si2–Ge3", "group": "GeH₄, which leaves", "length_ang": 4.284, "bond_order": 0, "charge": 0.38}, {"atoms": "Si2–O1", "group": "OH", "length_ang": 1.665, "bond_order": 0.72, "charge": -0.95, "hydrogen_bonds_accepted": 0}, {"atoms": "Si2–O6", "group": "O", "length_ang": 1.603, "bond_order": 0.94, "charge": -1.08, "hydrogen_bonds_accepted": 2}, {"atoms": "Si2–H10", "group": "H", "length_ang": 1.493, "bond_order": 0.85, "charge": -0.24}, {"atoms": "Si2–H11", "group": "H", "length_ang": 1.498, "bond_order": 0.83, "charge": -0.25}]}], "barrier": {"at_25_C_kJ_per_mol": {"ωB97M-V": 49.0, "PBE0-D3(BJ)": 44.1, "r²SCAN-D4": 41.0, "LC-ωPBE-D3(BJ)": 59.1, "ωB97M-V in C-PCM": 52.5}, "range_over_the_methods_kJ_per_mol": 18.1, "that_range_as_percent_of_ωB97M-V's_barrier": 37, "by_ωB97M-V_it_runs": "from the separate reactants to saddle 1", "its_parts_by_ωB97M-V_kJ_per_mol": {"energy_in_a_vacuum": -26.4, "the_continuum": 19.6, "zero_point_energy": 1.9, "thermal_enthalpy": -1.8, "minus_T_times_entropy": 55.8}, "the_same_rise_by_the_structures'_B3LYP-D4_kJ_per_mol": 55.2}, "rates": [{"celsius": 25, "barrier_by_ωB97M-V_kJ_per_mol": 49.0, "log10_of_the_rate_per_second_with_1_mol_per_L_of_etchant": {"ωB97M-V": 4.2, "PBE0-D3(BJ)": 5.1, "r²SCAN-D4": 5.6, "LC-ωPBE-D3(BJ)": 2.4, "ωB97M-V in C-PCM": 3.6}, "log10_of_the_dilute_rate_constant_from_the_separate_reactants_by_ωB97M-V_L_per_mol_s": 4.2}, {"celsius": 80, "barrier_by_ωB97M-V_kJ_per_mol": 59.5, "log10_of_the_rate_per_second_with_1_mol_per_L_of_etchant": {"ωB97M-V": 4.1, "PBE0-D3(BJ)": 4.8, "r²SCAN-D4": 5.3, "LC-ωPBE-D3(BJ)": 2.6, "ωB97M-V in C-PCM": 3.5}}], "another_path": {"mechanism": "direct: no adduct of the new group was found to lie on the path", "points": ["the reactants' complex", {"point": "saddle 4", "what": "Between the two ends of its descents, Si2–O7 forms, Si2–Ge3 breaks and H22 moves from O7 to N5.", "unstable_mode_per_cm": "789i", "that_mode_mostly_changes": ["N5–H22", "O7–H22"], "free_energy_at_25_C_kJ_per_mol": {"ωB97M-V": 49.2, "PBE0-D3(BJ)": 44.7, "r²SCAN-D4": 36.1, "LC-ωPBE-D3(BJ)": 52.7, "ωB97M-V in C-PCM": 47.4}, "energy_without_thermal_terms_by_ωB97M-V_kJ_per_mol": -0.4, "centre": "Si2", "centre's_charge": 1.06, "centre's_neighbours": [{"atoms": "Si2–Ge3", "group": "GeH₃, which leaves", "length_ang": 2.55, "bond_order": 0.73, "charge": -0.03}, {"atoms": "Si2–O1", "group": "OH", "length_ang": 1.69, "bond_order": 0.69, "charge": -0.89, "hydrogen_bonds_accepted": 1, "angle_from_the_leaving_atom": 95}, {"atoms": "Si2–O7", "group": "OH₂", "length_ang": 1.875, "bond_order": 0.42, "charge": -0.8, "hydrogen_bonds_accepted": 0, "angle_from_the_leaving_atom": 176}, {"atoms": "Si2–H10", "group": "H", "length_ang": 1.49, "bond_order": 0.85, "charge": -0.22, "angle_from_the_leaving_atom": 90}, {"atoms": "Si2–H11", "group": "H", "length_ang": 1.49, "bond_order": 0.85, "charge": -0.22, "angle_from_the_leaving_atom": 90}], "other_changing_bonds": [{"atoms": "N5–H22", "length_ang": 1.322, "bond_order": 0.41}, {"atoms": "O7–H22", "length_ang": 1.188, "bond_order": 0.45}], "other_imaginary_modes_counted_as_real_per_cm": ["55i"]}, "intermediate 2", "saddle 3", "the products' complex"], "barrier_at_25_C_kJ_per_mol": {"ωB97M-V": 49.2, "PBE0-D3(BJ)": 44.7, "r²SCAN-D4": 36.1, "LC-ωPBE-D3(BJ)": 52.7, "ωB97M-V in C-PCM": 47.4}}, "net_reaction": {"about": "That bond's reaction with the neutral reagent, between separate molecules in the continuum with no explicit water, each at 1 mol/L but for water, which is pure. Against eight measured equilibria, ωB97M-V's net reactions are 28 kJ/mol (109%) too favourable for the four in which HF replaces a borate's OH, and 6 (47%) off on average for the rest.", "smiles": "O + O[SiH2][GeH3] >> O[SiH2]O + [GeH4]", "free_energy_at_25_C_kJ_per_mol": {"ωB97M-V": -102.4, "PBE0-D3(BJ)": -85.8, "r²SCAN-D4": -98.0, "LC-ωPBE-D3(BJ)": -93.4, "CCSD(T)": -98.4, "ωB97M-V in C-PCM": -106.4}, "energy_without_thermal_terms_by_ωB97M-V_kJ_per_mol": -87.8}, "other_saddles_or_held_points": {"about": "These are the structures' own B3LYP-D4 energies, with no thermal terms, above the reactants' complex. None is on the paths above.", "list": [{"between": ["intermediate 2", "an adduct"], "is_a_saddle": true, "energy_kJ_per_mol": 58.9, "changing_bonds_ang": ["Si–Ge 2.55", "N–H 1.37", "O–H 1.15"]}, {"between": ["the reactants' complex", "an adduct"], "is_a_saddle": true, "energy_kJ_per_mol": 59.8, "changing_bonds_ang": ["Si–O 2.27"]}]}, "starts_in_the_search": 9939, "series": ["Si–GeH₃, with H or OH on the centre, in which what changes is the number of OH groups on the centre", "MH₂(OH)–M′H₃, in which what changes is the elements M and M′", "SiH₂(OH)–GeH₃ with each etchant"], "structures_ang": {"the separate cluster": ["O 0.333 -1.542 1.382", "Si -0.451 -0.952 0.032", "Ge 0.114 1.328 -0.421", "H 1.301 -1.498 1.406", "H -1.893 -1.094 0.346", "H -0.136 -1.789 -1.157", "H 1.632 1.480 -0.653", "H -0.284 2.247 0.753", "H -0.616 1.819 -1.689"], "the reactants' complex": ["O 0.922 -0.386 0.069", "Si 2.494 -0.165 -0.235", "Ge 2.928 2.066 -1.017", "O -0.598 -2.127 -1.180", "N -0.936 1.492 -0.254", "O -3.156 -1.723 -0.344", "O -2.629 0.155 1.627", "O -0.118 -0.686 2.483", "H -1.685 1.176 0.401", "H 3.350 -0.383 0.974", "H 3.013 -1.104 -1.278", "H 4.426 2.322 -1.314", "H 2.490 3.137 0.012", "H 2.156 2.381 -2.323", "H 0.015 -1.465 -0.732", "H -0.495 -1.967 -2.130", "H -3.489 -2.580 -0.039", "H -1.302 1.522 -1.211", "H -0.133 0.781 -0.181", "H -2.234 -1.902 -0.666", "H -2.893 -0.542 0.981", "H -1.798 -0.193 2.029", "H -0.613 2.428 0.008", "H 0.331 -0.617 1.588", "H -0.048 -1.619 2.733"], "saddle 1": ["O -2.432 0.877 -0.783", "Si -1.616 0.243 0.666", "Ge 0.058 1.952 0.885", "O 1.592 0.141 -2.177", "N 1.559 -1.597 1.752", "O -0.860 1.065 -2.948", "O 1.203 -2.381 -1.154", "O -0.731 -0.696 2.234", "H -2.872 1.732 -0.658", "H -2.792 0.347 1.569", "H -1.279 -1.019 -0.031", "H 0.109 2.535 2.321", "H 1.486 1.410 0.618", "H -0.132 3.156 -0.074", "H 0.705 0.489 -2.455", "H 1.845 0.692 -1.420", "H 1.559 -1.917 0.771", "H 2.286 -0.883 1.850", "H 0.366 -1.112 2.044", "H -1.243 0.501 -3.636", "H -1.480 0.988 -2.170", "H 1.328 -1.478 -1.539", "H 0.242 -2.473 -1.068", "H 1.817 -2.388 2.346", "H -0.717 -0.183 3.057"], "intermediate 1": ["O -1.440 1.275 -0.963", "Si -1.148 0.547 0.721", "Ge 0.900 1.793 1.023", "O 0.647 0.415 -2.417", "N 1.268 -2.020 1.722", "O -3.381 0.110 -2.433", "O 1.846 -1.623 -1.018", "O -0.841 -0.394 2.271", "H -1.529 2.241 -0.976", "H -2.389 1.176 1.262", "H -1.169 -0.771 0.032", "H 1.014 2.395 2.453", "H 2.162 0.900 0.879", "H 1.121 2.981 0.046", "H -0.130 0.791 -1.916", "H 1.268 1.153 -2.509", "H 1.046 -3.005 1.897", "H 1.464 -1.880 0.703", "H 0.450 -1.403 2.018", "H -2.665 0.545 -1.897", "H -2.914 -0.308 -3.172", "H 1.679 -2.414 -1.552", "H 1.398 -0.886 -1.507", "H 2.102 -1.769 2.263", "H -0.757 0.152 3.068"], "saddle 2": ["O 0.753 1.235 0.364", "Si -0.324 0.777 1.563", "Ge -2.125 2.711 0.261", "O 0.561 -0.501 2.324", "N -0.641 -1.939 -1.483", "O -0.235 0.762 -2.149", "O 3.013 -0.284 0.004", "O 1.288 -2.377 0.536", "H 1.592 0.708 0.307", "H -1.458 -0.076 1.158", "H -0.461 1.712 2.698", "H -2.538 2.353 -1.248", "H -3.623 2.795 0.815", "H -1.955 4.281 0.006", "H 0.999 -1.803 1.295", "H 1.335 -0.236 2.845", "H -0.526 -2.564 -2.288", "H -1.582 -2.064 -1.096", "H -0.521 -0.938 -1.786", "H 0.151 1.018 -1.275", "H -1.087 1.230 -2.164", "H 2.566 -1.157 0.083", "H 3.280 -0.217 -0.926", "H 1.469 -3.254 0.906", "H 0.068 -2.172 -0.748"], "intermediate 2": ["O 1.024 1.756 -0.905", "Si -0.515 2.352 -0.839", "Ge -1.423 0.153 2.631", "O -1.628 1.179 -0.494", "N 0.715 -2.112 0.476", "O 1.394 -0.248 -2.646", "O 1.952 0.285 1.278", "O -0.961 -1.247 -1.645", "H 1.218 1.064 -1.599", "H -0.493 3.383 0.220", "H -0.912 2.899 -2.154", "H -2.242 0.371 3.984", "H -1.170 -1.411 2.862", "H -0.013 0.595 3.265", "H -1.667 0.874 0.472", "H 1.378 -2.835 0.177", "H 0.065 -1.881 -0.307", "H 1.233 -1.245 0.767", "H 0.173 -2.457 1.276", "H 1.351 0.011 -3.579", "H 0.540 -0.704 -2.461", "H 1.665 0.880 0.548", "H 1.358 0.506 2.020", "H -1.682 -1.751 -2.051", "H -1.359 -0.415 -1.295"], "saddle 3": ["O 1.062 1.738 -0.982", "Si -0.488 2.292 -0.707", "Ge -1.641 0.159 2.585", "O -1.535 1.101 -0.366", "N 0.714 -2.069 0.617", "O 1.194 -0.235 -2.839", "O 2.159 0.288 1.077", "O -0.962 -1.232 -1.485", "H 1.166 1.076 -1.718", "H -0.329 3.229 0.435", "H -0.937 3.033 -1.915", "H -3.003 0.250 3.371", "H -1.273 -1.352 2.852", "H -0.676 0.857 3.613", "H -1.584 0.722 0.859", "H 1.306 -2.871 0.381", "H 0.061 -1.860 -0.174", "H 1.311 -1.224 0.804", "H 0.165 -2.285 1.457", "H 0.982 0.044 -3.743", "H 0.383 -0.693 -2.511", "H 3.119 0.233 0.953", "H 1.834 0.864 0.342", "H -1.746 -1.701 -1.808", "H -1.282 -0.364 -1.095"], "the products' complex": ["O -0.911 -2.378 0.560", "Si 0.678 -2.199 1.022", "Ge -1.175 -0.482 -2.437", "O -2.604 -0.408 1.482", "N 2.188 0.704 -0.915", "O 1.187 -0.680 1.076", "O 0.400 2.917 -0.448", "O -0.438 1.273 1.594", "H -1.559 -1.723 0.919", "H 1.424 -3.025 0.027", "H 0.833 -2.857 2.359", "H 0.193 -1.185 -2.432", "H -2.297 -1.531 -2.364", "H -1.321 0.325 -3.742", "H -2.940 -0.568 2.377", "H -1.904 0.284 1.589", "H 3.185 0.900 -0.788", "H 1.809 0.070 -0.112", "H 1.650 1.594 -0.891", "H 2.050 0.247 -1.822", "H 0.056 2.415 0.332", "H -1.272 0.471 -1.238", "H 0.801 3.717 -0.076", "H 0.216 0.504 1.447", "H -0.248 1.616 2.480"], "saddle 4": ["O 0.357 0.483 -0.060", "Si 0.752 -1.104 0.368", "Ge 3.212 -0.607 0.819", "O -2.046 1.716 0.143", "N -1.877 -0.914 -2.229", "O -2.845 -0.365 1.723", "O -1.027 -1.593 0.032", "O 2.129 2.601 -0.023", "H 1.067 1.165 -0.027", "H 1.146 -2.082 -0.685", "H 0.585 -1.577 1.771", "H 3.619 0.419 1.938", "H 4.134 -0.147 -0.367", "H 3.958 -1.903 1.304", "H -1.150 1.298 0.047", "H -1.885 2.560 0.591", "H -2.538 -1.584 -2.630", "H -1.102 -0.809 -2.889", "H -2.351 -0.008 -2.166", "H -3.762 -0.619 1.543", "H -2.699 0.469 1.212", "H -1.440 -1.286 -1.038", "H -1.683 -1.240 0.684", "H 2.716 2.581 -0.796", "H 2.732 2.546 0.735"]}, "run_times": ["search by a learned potential (OrbMol-v2) plus a model of solvation (25 atoms): 821 s on 32 vCPUs (AMD EPYC).", "convergence of saddles, with the descents to their ends, by B3LYP-D4 in C-PCM water, in PySCF, 7 runs (25 atoms): 319 to 862 s each on 8 vCPUs (AMD EPYC).", "relaxation of the lowest candidates by B3LYP-D4 in C-PCM water, in PySCF, 4 runs (25 atoms): 288 to 341 s each on 8 vCPUs (AMD EPYC, Intel Xeon).", "vibrations by B3LYP-D4 in C-PCM water, in PySCF, 8 runs (25 atoms): 458 to 926 s each on 16 vCPUs (AMD EPYC, Intel Xeon).", "def2-TZVPD single points in PySCF, in four functionals in SMD water, and in ωB97M-V also in C-PCM and a vacuum, 15 runs (3 to 25 atoms): 18 to 965 s each on 4 vCPUs (AMD EPYC, Intel Xeon).", "search by a learned potential (OrbMol-v2) plus a model of solvation, 4 runs (3 to 9 atoms): 10 to 135 s each on 4 vCPUs (AMD EPYC).", "relaxation of the lowest candidates by B3LYP-D4 in C-PCM water, in PySCF, 5 runs (3 to 16 atoms): 17 to 155 s each on 4 vCPUs (AMD EPYC).", "vibrations by B3LYP-D4 in C-PCM water, in PySCF, 5 runs (3 to 16 atoms): 7 to 267 s each on 4 vCPUs (AMD EPYC).", "search by a learned potential (OrbMol-v2) plus a model of solvation (16 atoms): 433 s on 16 vCPUs (AMD EPYC)."]}